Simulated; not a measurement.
{"material": "TaNi₂Ga on 4H-SiC(000-1)", "family": "contacts to silicon carbide", "design": {"semiconductor": "4H-SiC", "face": "(000-1)", "contact": "TaNi2Ga"}, "name": "TaNi₂Ga on 4H-SiC(000-1)", "semiconductor": "4H-SiC", "semiconductor_face": "(000-1)", "contact": "TaNi2Ga", "contact_structure": "relaxed from COD 1522471", "contact_space_group": "Fm-3m", "spin": "none, so any magnetic order is left out", "terminating_element": null, "segregated_element": null, "method": "Periodic cells of alternating semiconductor and contact, each with two interfaces and its own orientation of the contact, which takes the strain. The learned potential PET-MAD chose each cell's endings and arrangement. Our DFT code then relaxed all but the semiconductor's middle in r²SCAN (PAW, 480 eV). A barrier joins r²SCAN's Fermi level to the bulk's HSE06 band edges through the electrostatic potential in that middle, with spin–orbit coupling in the valence edge. It is the named face's, and the interface energy is the mean of that face's and the opposite one's. The interface energy is against the bulk semiconductor and the strained contact, whose strain energy is the learned potential's, at the chemical potentials given, which are in the middle of any range that is left free, and against the pure element for any added atoms. That with no reservoir has each cell at the potentials that favour it least, of those that the two crystals allow. A relaxation has settled once its forces are under 0.12 eV/Å and the next step promises under 0.03 eV, or once they are under 0.35 eV/Å and two steps have gained under 0.03 eV.", "check_against_measurements": {"summary": "This method failed its comparison with measurements on such contacts. Against 8 published barriers of cleanly laid or reacted contacts on bare 6H-SiC, it was 0.39 eV off (root mean square), and 0.18 eV too high on average. Seven more, on oxygen-covered 3C-SiC, were 0.71 eV too low. Over all 15, the difference between two contacts was 0.51 eV off, which is worse than the 0.41 eV of predicting none, and had the right sign in only 12 of 23 pairs that differ by 0.2 eV or more. Most compounds, and interface energies, are unchecked. The calculated gaps are 0.11 to 0.14 eV under the measured ones in Hara's thesis (Kyoto University). So these values are this method's, and aren't known to be a real contact's.", "properties": {}}, "notes": ["with one cell, the barrier is that of the arrangement found, and another search could give a different one", "on this polar face the barrier is rough, as the potential's slope in the semiconductor's middle is followed in a straight line to the face", "every interface is clean and at 0 K; the search lets the outer 3 to 4 Å of each crystal mix, which for a reactive metal can take up most or all of the contact, as that may be only 11 Å thick", "the search is short and can miss the lowest arrangement, and the barriers have no image lowering or band bending", "the k-mesh is shifted to leave out the zone's centre, so states at a band's very edge aren't sampled; a negative barrier means that the Fermi level lies in the band, and its size is rough", "VASP supplied the band edges' small steps from the k-mesh to the true extrema, and the spin–orbit shift", "the search could add or remove outer atoms, so the element that meets the contact needn't be the one that usually ends this face"], "electron_barrier_eV": 1.24, "hole_barrier_eV": 1.9, "hse06_band_gap_eV": 3.14, "interface_energy_J_per_m2": 1.62, "interface_energy_with_no_reservoir_J_per_m2": 2.32, "values_are": "means over the cells", "cells_without_a_result": 0, "barrier_standard_error_eV": 0.27, "barrier_standard_error_is": "from the 0.27 eV by which such a contact's cells usually scatter", "chemical_potentials_against_the_elements_eV": {"Si": -0.36, "C": -0.36, "Ta": -0.49, "Ni": -0.25, "Ga": -0.49}, "cells": [{"contact_face": "(111)", "contact_strains_percent": [-2.8, -2.8], "area_angstrom2": 57.4, "formula": "C56Ga16Ni31Si64Ta12", "electron_barrier_eV": 1.24, "hole_barrier_eV": 1.9, "interface_energy_J_per_m2": 1.62, "rough_electron_barrier_at_the_opposite_face_eV": 0.88, "k_mesh": [4, 4, 1], "largest_force_eV_per_angstrom": 0.111, "relaxation_settled": true, "thickest_mixed_layer_angstrom": 0.5, "contact_atoms": 59, "contact_atoms_over_3.6_angstrom_from_the_semiconductors": 35, "structure_from_the_learned_potential": {"lattice_angstrom": [[6.152, 5.327, 0.0], [-7.689, 2.664, 0.0], [-0.002, -0.017, 35.694]], "species": ["Ta", "Ta", "Ta", "Ta", "Ga", "Ga", "Ga", "Ga", "Ni", "Ni", "Ni", "Si", "Ni", "Ni", "Ni", "Ni", "Si", "Si", "Si", "Si", "Si", "Si", "Si", "C", "C", "C", "C", "C", "C", "C", "Si", "Si", "Si", "Si", "Si", "Si", "Si", "C", "C", "C", "C", "C", "C", "C", "Si", "Si", "Si", "Si", "Si", "Si", "Si", "C", "C", "C", "C", "C", "C", "C", "Si", "Si", "Si", "Si", "Si", "Si", "Si", "C", "C", "C", "C", "C", "C", "C", "Si", "Si", "Si", "Si", "Si", "Si", "Si", "C", "C", "C", "C", "C", "C", "C", "Si", "Si", "Si", "Si", "Si", "Si", "Si", "C", "C", "C", "C", "C", "C", "C", "Si", "Si", "Si", "Si", "Si", "Si", "Si", "C", "C", "C", "C", "C", "C", "C", "Si", "Si", "Si", "Si", "Si", "Si", "Si", "C", "C", "C", "C", "C", "C", "C", "Si", "Si", "Si", "Si", "Si", "Si", "Si", "Ni", "Ni", "Ni", "Ni", "Ni", "Ni", "Ni", "Ga", "Ga", "Ga", "Ga", "Ni", "Ta", "Ta", "Ta", "Ta", "Ni", "Ni", "Ni", "Ni", "Ga", "Ga", "Ga", "Ga", "Ni", "Ni", "Ni", "Ni", "Ta", "Ta", "Ta", "Ta", "Ni", "Ni", "Ni", "Ni", "Ga", "Ga", "Ga", "Ga", "Ni", "Ni", "Ni", "Ni"], "cartesian_positions_angstrom": [[-3.068, 5.34, -14.817], [0.779, 3.94, -14.65], [-6.213, 2.7, -14.649], [-2.248, 1.378, -14.652], [-0.595, 5.761, -13.15], [-3.944, 2.972, -13.152], [3.009, 4.604, -13.15], [0.002, 1.782, -13.114], [5.48, 4.783, -12.941], [-1.676, 3.528, -12.95], [2.353, 2.362, -12.955], [-3.076, 5.332, -12.394], [-2.129, 1.22, -12.062], [0.579, 3.909, -12.06], [-6.133, 2.888, -12.055], [1.538, 6.222, -11.938], [-1.609, 7.924, -10.504], [-1.564, 2.763, -10.503], [1.635, 2.642, -10.503], [-4.58, 2.633, -10.354], [0.014, 5.376, -10.354], [3.03, 5.32, -10.356], [-3.074, 5.331, -10.18], [-6.169, 3.535, -9.862], [-1.549, 0.915, -9.861], [0.025, 3.551, -9.862], [-3.085, 3.542, -9.708], [-1.522, 6.218, -9.708], [3.07, 3.568, -9.71], [1.538, 6.219, -9.671], [-6.158, 3.543, -7.919], [-1.544, 0.902, -7.919], [0.014, 3.554, -7.919], [3.063, 3.561, -7.837], [-3.075, 3.539, -7.836], [-1.524, 6.226, -7.836], [1.538, 6.218, -7.809], [-0.0, 1.778, -7.307], [-4.627, 4.436, -7.261], [4.614, 4.457, -7.261], [-1.526, 4.434, -7.261], [1.524, 4.438, -7.236], [-3.065, 1.768, -7.236], [0.004, 7.12, -7.236], [0.001, 1.778, -5.374], [1.53, 4.437, -5.342], [-4.619, 4.439, -5.354], [4.615, 4.448, -5.354], [-3.068, 1.773, -5.341], [-1.532, 4.437, -5.354], [0.0, 7.114, -5.342], [-6.156, 3.559, -4.724], [3.077, 3.553, -4.728], [-3.076, 3.554, -4.728], [-1.538, 6.216, -4.728], [-1.53, 0.891, -4.724], [-0.002, 3.546, -4.724], [1.538, 6.217, -4.722], [-6.152, 3.552, -2.832], [3.076, 3.552, -2.832], [-3.076, 3.552, -2.832], [-1.538, 6.215, -2.832], [-1.538, 0.888, -2.832], [0.0, 3.552, -2.832], [1.538, 6.215, -2.832], [-4.614, 2.664, -2.209], [-3.076, 5.327, -2.209], [-1.538, 2.664, -2.209], [0.0, 5.327, -2.209], [0.0, 0.0, -2.209], [1.538, 2.664, -2.209], [3.076, 5.327, -2.209], [-4.614, 2.664, -0.315], [-3.076, 5.327, -0.315], [-1.538, 2.664, -0.315], [0.0, 5.327, -0.315], [0.0, 0.0, -0.315], [1.538, 2.664, -0.315], [3.076, 5.327, -0.315], [-6.152, 3.552, 0.315], [3.076, 3.552, 0.315], [-3.076, 3.552, 0.315], [-1.538, 6.215, 0.315], [-1.538, 0.888, 0.315], [0.0, 3.552, 0.315], [1.538, 6.215, 0.315], [-6.152, 3.552, 2.203], [3.076, 3.552, 2.203], [-3.076, 3.552, 2.203], [-1.538, 6.215, 2.203], [-1.538, 0.888, 2.203], [0.0, 3.552, 2.203], [1.538, 6.215, 2.203], [0.0, 1.776, 2.826], [1.538, 4.44, 2.826], [-4.614, 4.44, 2.826], [4.614, 4.44, 2.826], [-3.076, 1.776, 2.826], [-1.538, 4.44, 2.826], [0.0, 7.103, 2.826], [-0.0, 1.775, 4.706], [1.54, 4.446, 4.724], [-4.611, 4.444, 4.715], [4.617, 4.434, 4.715], [-3.083, 1.774, 4.724], [-1.544, 4.439, 4.715], [0.004, 7.097, 4.724], [-6.146, 3.551, 5.331], [3.078, 3.558, 5.365], [-3.083, 3.549, 5.365], [-1.533, 6.209, 5.366], [-1.54, 0.881, 5.331], [-0.004, 3.556, 5.33], [1.538, 6.214, 5.404], [-6.148, 3.56, 7.201], [-1.532, 0.877, 7.2], [-0.012, 3.547, 7.199], [-1.532, 6.209, 7.257], [-3.083, 3.545, 7.255], [3.075, 3.557, 7.255], [1.538, 6.212, 7.32], [-7.675, 2.667, 7.818], [1.526, 2.672, 7.817], [-1.542, 2.645, 7.816], [-3.076, 5.325, 7.861], [-0.013, 5.298, 7.918], [-4.63, 2.684, 7.919], [3.105, 5.327, 7.918], [0.049, 0.318, 9.674], [1.238, 2.55, 9.676], [-1.286, 2.466, 9.673], [-3.078, 5.326, 9.722], [-0.014, 5.053, 9.817], [-4.84, 2.809, 9.817], [3.319, 5.445, 9.816], [1.539, 6.213, 11.042], [5.022, 4.409, 11.048], [-4.791, 4.803, 11.049], [-1.767, 4.102, 11.049], [0.811, 3.843, 11.58], [-6.308, 2.701, 11.572], [-2.194, 1.447, 11.57], [0.001, 1.776, 12.289], [-3.843, 2.992, 12.317], [2.978, 4.49, 12.317], [-0.673, 5.83, 12.319], [-3.077, 5.328, 12.993], [5.398, 5.001, 13.713], [-1.444, 3.48, 13.712], [2.199, 2.168, 13.712], [1.54, 6.21, 13.841], [-3.826, 3.126, 14.788], [0.001, 1.774, 14.9], [-0.796, 5.77, 14.788], [3.096, 4.404, 14.785], [-6.131, 2.64, 15.657], [-2.333, 1.319, 15.657], [-3.073, 5.32, 15.577], [0.78, 4.02, 15.656], [5.382, 4.864, 16.253], [1.538, 6.217, 16.454], [2.32, 2.223, 16.251], [-1.546, 3.552, 16.253], [3.093, 4.415, 17.384], [-0.793, 5.756, 17.385], [0.003, 1.77, 17.402], [-3.836, 3.13, 17.386], [-6.149, 2.651, 18.481], [-2.308, 1.328, 18.479], [-3.077, 5.324, 18.392], [0.772, 3.986, 18.484], [5.385, 4.869, 19.152], [1.542, 6.206, 19.129], [2.318, 2.214, 19.16], [-1.544, 3.55, 19.161], [3.038, 4.505, 19.987], [-0.68, 5.766, 19.988], [0.002, 1.771, 19.957], [-3.887, 3.026, 19.992]]}, "structure_relaxed_in_r2scan": {"lattice_angstrom": [[6.152, 5.327, 0.0], [-7.689, 2.664, 0.0], [0.033, 0.001, 35.552]], "species": ["Ta", "Ta", "Ta", "Ta", "Ga", "Ga", "Ga", "Ga", "Ni", "Ni", "Ni", "Si", "Ni", "Ni", "Ni", "Ni", "Si", "Si", "Si", "Si", "Si", "Si", "Si", "C", "C", "C", "C", "C", "C", "C", "Si", "Si", "Si", "Si", "Si", "Si", "Si", "C", "C", "C", "C", "C", "C", "C", "Si", "Si", "Si", "Si", "Si", "Si", "Si", "C", "C", "C", "C", "C", "C", "C", "Si", "Si", "Si", "Si", "Si", "Si", "Si", "C", "C", "C", "C", "C", "C", "C", "Si", "Si", "Si", "Si", "Si", "Si", "Si", "C", "C", "C", "C", "C", "C", "C", "Si", "Si", "Si", "Si", "Si", "Si", "Si", "C", "C", "C", "C", "C", "C", "C", "Si", "Si", "Si", "Si", "Si", "Si", "Si", "C", "C", "C", "C", "C", "C", "C", "Si", "Si", "Si", "Si", "Si", "Si", "Si", "C", "C", "C", "C", "C", "C", "C", "Si", "Si", "Si", "Si", "Si", "Si", "Si", "Ni", "Ni", "Ni", "Ni", "Ni", "Ni", "Ni", "Ga", "Ga", "Ga", "Ga", "Ni", "Ta", "Ta", "Ta", "Ta", "Ni", "Ni", "Ni", "Ni", "Ga", "Ga", "Ga", "Ga", "Ni", "Ni", "Ni", "Ni", "Ta", "Ta", "Ta", "Ta", "Ni", "Ni", "Ni", "Ni", "Ga", "Ga", "Ga", "Ga", "Ni", "Ni", "Ni", "Ni"], "cartesian_positions_angstrom": [[-3.08, 5.326, -14.821], [0.763, 3.945, -14.628], [-6.206, 2.691, -14.629], [-2.26, 1.368, -14.626], [-0.608, 5.761, -13.138], [-3.942, 2.969, -13.145], [2.997, 4.596, -13.151], [-0.004, 1.778, -13.137], [5.472, 4.787, -12.896], [-1.676, 3.515, -12.889], [2.347, 2.357, -12.891], [-3.073, 5.33, -12.4], [-2.139, 1.201, -12.048], [0.566, 3.911, -12.046], [-6.129, 2.877, -12.049], [1.535, 6.214, -11.909], [-1.619, 7.907, -10.51], [-1.571, 2.773, -10.512], [1.647, 2.634, -10.512], [-4.592, 2.635, -10.335], [0.009, 5.361, -10.334], [3.041, 5.318, -10.336], [-3.077, 5.326, -10.195], [-6.179, 3.533, -9.844], [-1.541, 0.918, -9.844], [0.026, 3.538, -9.844], [-3.091, 3.54, -9.696], [-1.524, 6.208, -9.694], [3.072, 3.566, -9.696], [1.538, 6.214, -9.668], [-6.163, 3.538, -7.914], [-1.543, 0.903, -7.914], [0.016, 3.547, -7.915], [3.065, 3.562, -7.833], [-3.081, 3.536, -7.833], [-1.525, 6.217, -7.832], [1.538, 6.215, -7.806], [-0.0, 1.775, -7.287], [-4.63, 4.435, -7.251], [4.617, 4.454, -7.251], [-1.528, 4.426, -7.251], [1.526, 4.437, -7.228], [-3.068, 1.766, -7.227], [0.004, 7.112, -7.227], [0.0, 1.776, -5.366], [1.53, 4.436, -5.34], [-4.622, 4.437, -5.351], [4.614, 4.448, -5.352], [-3.069, 1.771, -5.339], [-1.532, 4.435, -5.352], [0.0, 7.112, -5.339], [-6.157, 3.556, -4.722], [3.076, 3.552, -4.726], [-3.077, 3.552, -4.726], [-1.539, 6.215, -4.726], [-1.532, 0.89, -4.722], [-0.002, 3.546, -4.722], [1.537, 6.215, -4.718], [-6.152, 3.552, -2.832], [3.076, 3.552, -2.832], [-3.076, 3.552, -2.832], [-1.538, 6.215, -2.832], [-1.538, 0.888, -2.832], [0.0, 3.552, -2.832], [1.538, 6.215, -2.832], [-4.614, 2.664, -2.209], [-3.076, 5.327, -2.209], [-1.538, 2.664, -2.209], [0.0, 5.327, -2.209], [0.0, 0.0, -2.209], [1.538, 2.664, -2.209], [3.076, 5.327, -2.209], [-4.614, 2.664, -0.315], [-3.076, 5.327, -0.315], [-1.538, 2.664, -0.315], [0.0, 5.327, -0.315], [0.0, 0.0, -0.315], [1.538, 2.664, -0.315], [3.076, 5.327, -0.315], [-6.152, 3.552, 0.315], [3.076, 3.552, 0.315], [-3.076, 3.552, 0.315], [-1.538, 6.215, 0.315], [-1.538, 0.888, 0.315], [0.0, 3.552, 0.315], [1.538, 6.215, 0.315], [-6.152, 3.552, 2.203], [3.076, 3.552, 2.203], [-3.076, 3.552, 2.203], [-1.538, 6.215, 2.203], [-1.538, 0.888, 2.203], [0.0, 3.552, 2.203], [1.538, 6.215, 2.203], [0.0, 1.776, 2.826], [1.538, 4.44, 2.826], [-4.614, 4.44, 2.826], [4.614, 4.44, 2.826], [-3.076, 1.776, 2.826], [-1.538, 4.44, 2.826], [0.0, 7.103, 2.826], [-0.002, 1.776, 4.708], [1.542, 4.447, 4.728], [-4.61, 4.446, 4.72], [4.617, 4.433, 4.72], [-3.087, 1.776, 4.729], [-1.545, 4.44, 4.719], [0.007, 7.094, 4.728], [-6.146, 3.551, 5.318], [3.078, 3.559, 5.364], [-3.084, 3.551, 5.364], [-1.532, 6.21, 5.362], [-1.543, 0.882, 5.322], [-0.004, 3.556, 5.32], [1.538, 6.213, 5.405], [-6.146, 3.565, 7.185], [-1.53, 0.877, 7.19], [-0.015, 3.548, 7.187], [-1.535, 6.208, 7.264], [-3.085, 3.552, 7.268], [3.081, 3.559, 7.267], [1.536, 6.215, 7.335], [-7.668, 2.678, 7.796], [1.516, 2.674, 7.796], [-1.536, 2.64, 7.802], [-3.075, 5.328, 7.87], [-0.013, 5.287, 7.915], [-4.643, 2.691, 7.918], [3.111, 5.338, 7.921], [0.06, 0.296, 9.654], [1.258, 2.563, 9.653], [-1.302, 2.46, 9.659], [-3.067, 5.337, 9.75], [-0.009, 5.026, 9.812], [-4.887, 2.808, 9.815], [3.318, 5.479, 9.82], [1.52, 6.213, 11.054], [5.013, 4.458, 11.039], [-4.815, 4.786, 11.034], [-1.743, 4.076, 11.041], [0.834, 3.82, 11.559], [-6.34, 2.705, 11.581], [-2.201, 1.477, 11.565], [-0.015, 1.786, 12.295], [-3.885, 2.993, 12.307], [2.987, 4.522, 12.306], [-0.664, 5.802, 12.296], [-3.081, 5.331, 12.914], [5.411, 4.973, 13.7], [-1.499, 3.476, 13.708], [2.208, 2.198, 13.701], [1.52, 6.21, 13.856], [-3.872, 3.119, 14.76], [-0.005, 1.778, 14.886], [-0.807, 5.747, 14.744], [3.092, 4.428, 14.754], [-6.143, 2.63, 15.574], [-2.348, 1.331, 15.57], [-3.082, 5.316, 15.491], [0.783, 4.025, 15.572], [5.364, 4.87, 16.282], [1.529, 6.215, 16.566], [2.328, 2.216, 16.311], [-1.528, 3.566, 16.308], [3.086, 4.434, 17.322], [-0.797, 5.775, 17.326], [0.003, 1.765, 17.349], [-3.832, 3.115, 17.324], [-6.121, 2.643, 18.284], [-2.33, 1.323, 18.276], [-3.109, 5.323, 18.185], [0.765, 4.021, 18.262], [5.4, 4.878, 19.064], [1.557, 6.212, 19.161], [2.319, 2.226, 19.074], [-1.526, 3.558, 19.069], [3.096, 4.489, 19.901], [-0.691, 5.774, 19.918], [0.034, 1.778, 19.864], [-3.84, 3.072, 19.902]]}}], "notes_on_the_results": {"notes": ["the search could add or remove atoms at the chemical potentials given, as if from a reservoir, and the interface energy includes what that gained; had the two crystals been their only source, with pure elements left over, the same cells would give 2.32 J/m², or less if those elements reacted in turn"]}, "run_times": ["structure search with the learned potential PET-MAD (179 atoms): 979 s on 16 vCPUs (AMD EPYC).", "r²SCAN relaxation in our DFT code (179 atoms): 171 s on 16 vCPUs (AMD EPYC).", "r²SCAN single point in our DFT code (179 atoms): 1,233 s on 16 vCPUs (AMD EPYC)."]}